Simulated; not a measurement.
{"material": "amorphous SiO₂/largely crystalline HfO₂ with an oxide layer of 50% Eu and 50% La", "family": "dipole layers between amorphous silica and largely crystalline hafnia", "design": {"dopant": "La", "codopant": "Eu", "share": 50}, "added_cations_1e14_per_cm2": {"Eu": 3.63, "La": 3.63}, "method": "Learned potentials made this structure. NEP89 quenched the two films, and PET-MAD relaxed them, and then, with every mass set to 25 u, melted the middle of the stack at 5000 K, held it at 3200 K for 4.5 ps, cooled it to 1400 K in 9 ps and then to 100 K, and relaxed it. r²SCAN in VASP at 420 eV (PAW, Γ point, dipole correction) then relaxed it for up to 12 steps, towards 0.12 eV/Å. Atoms tagged 0 stayed where the potentials put them, and those tagged 2 moved as one body. A threshold shift is the vacuum step of a blank, which is the same stack with a layer of HfO₂, less this stack's. The learned potential is poor for open 4f shells, so it melted Y in place of Eu, and only the DFT relaxation tells the two apart. There Eu is trivalent, with its 4f electrons held in the core, so their levels are left out of the gap. Our DFT code has no PAW file of Eu, Gd or Yb with 4f in the core, so VASP calculated these cells. The undoped ones are our DFT code's.", "check_against_measurements": "This method missed its check: for six elements, differences between mean shifts were 0.32 V off, where 0.25 was allowed and predicting no change gives 0.44. That supports a large change's direction, and not its size. The other quantities are unchecked. No measured shift was compared for Eu.", "limits": "There is no silicon channel, gate metal or fixed charge, and the layer was put at the interface by hand. The potentials have no explicit long-range electrostatics. PET-MAD's energies favour large dipoles more than r²SCAN's do, so it probably exaggerates differences between layers. The slab's free faces can set its gap. The melt's height is fixed by an assumed volume for each oxide, which the added thickness mostly repeats.", "note": "This is one small glass. Its step scatters from glass to glass by 0.6 to 1.2 V, depending on the layer, so only the mean of many is a prediction. A state's shares are of its weight inside VASP's PAW spheres, and another division would give other shares.", "zero_of_the_shifts": "The blank only adds HfO₂ to HfO₂, which should shift nothing, yet its vacuum step lies 0.26 ± 0.05 V from that of the stack with no layer, for an unknown cause. So the zero of these shifts is unsure by about that much, and those from the blank were mostly more negative than the measured ones.", "threshold_shift_of_all_cells_V": {"mean": -0.536, "standard_error": 0.068, "cells": 127, "mean_from_the_stack_with_no_layer": -0.275}, "r2SCAN": {"vacuum_step_hafnia_less_silica_eV": -1.306, "slab_gap_eV": 3.881, "highest_filled_state_shares": {"O": 0.88, "Si": 0.0, "Hf": 0.01, "La": 0.08, "Eu": 0.03}, "lowest_empty_state_shares": {"O": 0.17, "Si": 0.0, "Hf": 0.83, "La": 0.0, "Eu": 0.0}, "threshold_shift_V": -0.523, "largest_force_left_eV_per_angstrom": 0.314, "dopants": {"Eu": {"effective_coordination_number": 5.33, "oxygen_bond_angstrom": 2.334, "share_of_its_oxygens_on_Si": 0.8, "share_of_its_oxygens_on_Hf": 0.2}, "La": {"effective_coordination_number": 5.11, "oxygen_bond_angstrom": 2.416, "share_of_its_oxygens_on_Si": 0.68, "share_of_its_oxygens_on_Hf": 0.5}}, "Si_O_Si_bridges": 36, "oxygens_on_one_Si": 24, "O_O_bonds": 0}, "structure_from_the_learned_potentials": {"cell_angstrom": [10.5, 10.5, 29.0], "elements": "O O Si O O Si O O O O Si Si O Si O O Si Si Si O Si O O O Si Si O O O O Si Si O O O O Si O O O O O Si O Si Si O Si O O O O Si O O O O O O O O Si O Si Si Si O O Si O O O O O Hf O O O O O O Hf Hf Hf Hf O Hf Hf O O O O O O O Hf O Hf O O O O O O Hf O Hf Hf O O Hf O Hf O O O O O Hf Hf Hf O O Hf O O O Hf O O O Hf Hf O O Hf O O O O Hf Hf O O O O O La O O O Eu Eu La O O La Eu La O O O Eu O", "tags": "10011100110111100111001010010100011010000001010000110001011001111111010121122121211112211111222221211221122211222122111111112222111221221211222211111111111111111111", "positions_angstrom": [[2.494, 6.888, 9.98], [4.109, 6.675, 7.22], [1.584, 4.051, 7.743], [10.453, 0.574, 11.454], [7.789, 9.605, 9.764], [2.465, 5.277, 10.435], [2.352, 7.379, 5.467], [8.678, 5.124, 7.36], [4.849, 0.923, 10.031], [8.767, 3.338, 9.464], [1.629, 8.667, 6.187], [0.556, 9.56, 11.766], [8.41, 7.482, 14.883], [2.041, 8.362, 9.369], [0.568, 0.38, 15.242], [1.655, 8.47, 7.814], [7.398, 9.168, 8.276], [9.883, 6.752, 15.139], [9.765, 1.361, 14.97], [4.824, 1.972, 12.45], [3.836, 0.393, 6.045], [2.869, 3.189, 7.275], [0.626, 7.81, 15.233], [0.127, 3.354, 7.579], [4.736, 7.338, 15.233], [7.943, 5.652, 5.996], [7.91, 9.407, 5.176], [0.866, 8.879, 10.306], [6.96, 10.434, 7.356], [3.335, 9.376, 9.626], [5.672, 6.67, 7.64], [6.789, 10.482, 5.735], [5.194, 10.15, 5.495], [2.242, 1.358, 9.663], [5.977, 10.148, 12.065], [5.534, 3.272, 6.401], [7.454, 8.032, 16.094], [0.074, 8.82, 5.699], [6.182, 8.06, 8.335], [6.534, 6.389, 6.308], [7.602, 4.289, 5.124], [2.514, 9.981, 5.793], [3.943, 3.288, 6.046], [8.871, 3.468, 12.045], [9.007, 8.393, 5.902], [3.613, 2.371, 13.466], [3.984, 0.674, 7.65], [2.973, 6.073, 6.214], [8.116, 2.613, 7.027], [3.692, 1.853, 5.291], [1.693, 4.862, 11.762], [1.633, 4.336, 9.35], [9.042, 3.619, 7.875], [3.614, 4.779, 5.392], [7.008, 1.477, 5.091], [6.612, 4.314, 10.84], [8.846, 6.849, 5.349], [4.002, 4.756, 10.343], [4.689, 4.56, 18.223], [8.65, 8.45, 7.5], [5.913, 5.393, 8.608], [3.518, 0.53, 9.202], [5.496, 6.767, 10.985], [5.523, 5.35, 10.221], [5.65, 1.106, 11.403], [7.85, 3.274, 10.843], [9.799, 8.833, 12.433], [7.135, 1.772, 11.07], [7.038, 2.917, 5.861], [10.333, 2.761, 14.323], [1.665, 5.462, 6.965], [3.708, 3.976, 13.714], [0.482, 6.042, 23.903], [6.56, 2.91, 15.28], [0.79, 4.216, 19.952], [8.122, 7.783, 21.894], [5.402, 0.788, 22.089], [1.815, 2.672, 19.33], [8.166, 2.532, 23.848], [2.361, 0.198, 18.952], [0.477, 2.542, 23.908], [1.852, 9.252, 14.798], [0.728, 7.644, 19.827], [3.641, 6.309, 18.498], [6.022, 4.254, 19.701], [0.475, 9.545, 23.909], [6.874, 4.283, 23.476], [6.178, 7.779, 20.045], [7.223, 2.583, 19.936], [10.37, 9.538, 20.265], [5.537, 6.116, 14.58], [4.791, 2.511, 20.256], [8.122, 4.281, 21.89], [8.166, 9.528, 23.854], [5.401, 4.288, 22.086], [1.624, 7.793, 23.48], [0.152, 0.79, 22.092], [3.759, 9.532, 18.237], [2.872, 7.799, 21.893], [5.925, 8.479, 15.614], [7.552, 0.886, 18.209], [8.122, 0.78, 21.896], [5.401, 7.791, 22.088], [5.031, 0.636, 17.936], [5.965, 0.912, 19.727], [0.15, 7.793, 22.093], [4.286, 2.538, 22.375], [6.873, 7.783, 23.479], [5.013, 7.868, 18.435], [2.387, 8.054, 18.775], [1.622, 0.793, 23.483], [8.171, 6.027, 23.849], [9.537, 2.537, 22.377], [7.508, 4.184, 18.075], [5.725, 2.536, 23.903], [2.918, 9.544, 23.853], [9.618, 5.84, 16.45], [2.894, 9.766, 16.404], [8.753, 5.859, 18.294], [8.921, 9.719, 18.49], [0.949, 0.955, 20.023], [3.842, 6.672, 16.449], [4.771, 9.645, 20.263], [8.741, 2.561, 18.535], [2.873, 4.291, 21.89], [2.923, 6.043, 23.844], [2.92, 2.546, 23.852], [9.539, 6.037, 22.377], [9.918, 2.503, 20.338], [10.07, 4.167, 18.396], [4.657, 6.097, 20.302], [9.535, 9.54, 22.38], [6.871, 0.783, 23.48], [7.177, 6.066, 19.796], [5.729, 6.036, 23.9], [4.29, 6.04, 22.371], [7.386, 9.351, 19.701], [0.151, 4.288, 22.092], [9.951, 6.023, 20.25], [8.992, 1.97, 16.328], [1.627, 4.29, 23.478], [4.285, 9.54, 22.378], [5.724, 9.536, 23.906], [2.872, 0.797, 21.896], [8.481, 0.76, 14.148], [8.126, 9.442, 16.607], [1.918, 9.474, 12.702], [4.709, 4.242, 15.788], [3.708, 1.593, 14.887], [10.178, 5.638, 14.001], [1.893, 5.771, 19.419], [8.304, 10.212, 11.808], [6.924, 0.923, 16.022], [8.334, 4.032, 14.308], [2.136, 2.238, 12.772], [10.193, 0.844, 18.414], [4.372, 8.411, 11.906], [0.972, 2.465, 11.008], [2.167, 1.756, 16.831], [7.376, 7.03, 17.332], [3.688, 8.136, 14.224], [9.831, 7.838, 18.412], [1.466, 4.268, 14.001], [2.263, 3.802, 16.044]]}, "structure_after_r2SCAN": {"cell_angstrom": [10.5, 10.5, 29.0], "elements": "O O Si O O Si O O O O Si Si O Si O O Si Si Si O Si O O O Si Si O O O O Si Si O O O O Si O O O O O Si O Si Si O Si O O O O Si O O O O O O O O Si O Si Si Si O O Si O O O O O Hf O O O O O O Hf Hf Hf Hf O Hf Hf O O O O O O O Hf O Hf O O O O O O Hf O Hf Hf O O Hf O Hf O O O O O Hf Hf Hf O O Hf O O O Hf O O O Hf Hf O O Hf O O O O Hf Hf O O O O O La O O O Eu Eu La O O La Eu La O O O Eu O", "tags": "10011100110111100111001010010100011010000001010000110001011001111111010121122121211112211111222221211221122211222122111111112222111221221211222211111111111111111111", "positions_angstrom": [[2.57, 6.89, 9.909], [4.109, 6.675, 7.22], [1.584, 4.051, 7.743], [10.568, 0.608, 11.373], [7.782, 9.562, 9.779], [2.556, 5.301, 10.378], [2.352, 7.379, 5.467], [8.678, 5.124, 7.36], [4.996, 0.675, 10.051], [8.804, 3.371, 9.435], [1.629, 8.667, 6.187], [0.772, 9.656, 11.692], [8.506, 7.658, 14.529], [2.082, 8.35, 9.339], [0.766, 0.524, 15.01], [1.655, 8.47, 7.814], [7.398, 9.168, 8.276], [9.992, 6.953, 14.803], [9.965, 1.513, 14.732], [4.983, 2.206, 12.173], [3.836, 0.393, 6.045], [2.869, 3.189, 7.275], [0.736, 7.95, 15.15], [0.127, 3.354, 7.579], [4.868, 7.458, 14.932], [7.943, 5.652, 5.996], [7.91, 9.407, 5.176], [0.908, 8.873, 10.272], [6.96, 10.434, 7.356], [3.358, 9.371, 9.557], [5.672, 6.67, 7.64], [6.789, 10.482, 5.735], [5.194, 10.15, 5.495], [2.425, 1.418, 9.784], [6.149, 10.318, 12.229], [5.534, 3.272, 6.401], [7.538, 8.171, 15.746], [0.074, 8.82, 5.699], [6.182, 8.06, 8.335], [6.534, 6.389, 6.308], [7.602, 4.289, 5.124], [2.514, 9.981, 5.793], [3.943, 3.288, 6.046], [9.025, 3.507, 11.956], [9.007, 8.393, 5.902], [3.921, 2.593, 13.331], [3.984, 0.674, 7.65], [2.973, 6.073, 6.214], [8.116, 2.613, 7.027], [3.692, 1.853, 5.291], [1.794, 4.913, 11.713], [1.686, 4.35, 9.336], [9.042, 3.619, 7.875], [3.614, 4.779, 5.392], [7.008, 1.477, 5.091], [6.705, 4.342, 10.845], [8.846, 6.849, 5.349], [4.072, 4.745, 10.317], [4.822, 4.66, 17.91], [8.65, 8.45, 7.5], [5.913, 5.393, 8.608], [3.603, 0.521, 9.219], [5.569, 6.782, 10.941], [5.587, 5.347, 10.224], [5.825, 1.154, 11.346], [7.943, 3.305, 10.814], [10.162, 8.923, 12.579], [7.289, 1.785, 10.954], [7.038, 2.917, 5.861], [10.559, 2.906, 14.081], [1.665, 5.462, 6.965], [3.959, 4.207, 13.524], [0.624, 6.137, 23.47], [6.834, 3.072, 14.916], [0.882, 4.301, 19.522], [8.264, 7.878, 21.461], [5.543, 0.883, 21.656], [1.903, 2.741, 18.928], [8.308, 2.626, 23.415], [2.444, 0.248, 18.573], [0.618, 2.637, 23.475], [1.933, 9.354, 14.539], [0.822, 7.728, 19.399], [3.734, 6.373, 18.129], [6.177, 4.343, 19.346], [0.616, 9.64, 23.476], [7.016, 4.378, 23.042], [6.286, 7.862, 19.624], [7.346, 2.671, 19.528], [10.465, 9.616, 19.857], [5.819, 6.3, 14.361], [4.926, 2.61, 19.855], [8.264, 4.375, 21.457], [8.308, 9.623, 23.421], [5.543, 4.383, 21.652], [1.766, 7.888, 23.047], [0.293, 0.885, 21.659], [3.872, 9.586, 17.9], [3.014, 7.894, 21.46], [5.999, 8.664, 15.329], [7.626, 0.989, 17.809], [8.264, 0.874, 21.463], [5.543, 7.886, 21.654], [5.075, 0.757, 17.572], [6.093, 1.011, 19.318], [0.291, 7.887, 21.66], [4.428, 2.633, 21.942], [7.014, 7.878, 23.045], [5.108, 7.938, 18.044], [2.493, 8.128, 18.374], [1.764, 0.888, 23.05], [8.313, 6.122, 23.416], [9.679, 2.632, 21.944], [7.603, 4.298, 17.688], [5.867, 2.631, 23.47], [3.059, 9.639, 23.42], [9.639, 5.898, 16.018], [3.097, 9.858, 16.029], [8.85, 5.959, 17.913], [9.002, 9.816, 18.107], [1.026, 1.029, 19.604], [3.96, 6.744, 16.11], [4.882, 9.734, 19.848], [8.856, 2.651, 18.104], [3.015, 4.386, 21.456], [3.064, 6.138, 23.411], [3.062, 2.641, 23.418], [9.681, 6.132, 21.943], [10.04, 2.611, 19.92], [10.162, 4.277, 17.984], [4.775, 6.216, 19.904], [9.677, 9.634, 21.947], [7.013, 0.878, 23.047], [7.308, 6.163, 19.42], [5.871, 6.131, 23.466], [4.431, 6.134, 21.938], [7.469, 9.457, 19.309], [0.293, 4.382, 21.658], [10.069, 6.11, 19.837], [9.155, 2.153, 16.036], [1.769, 4.385, 23.045], [4.427, 9.635, 21.945], [5.866, 9.631, 23.473], [3.014, 0.892, 21.463], [8.712, 0.838, 13.917], [8.239, 9.564, 16.244], [2.2, 9.664, 12.492], [5.07, 4.405, 15.555], [4.32, 1.87, 14.75], [10.39, 5.914, 13.639], [1.987, 5.864, 19.032], [8.467, 10.165, 11.834], [6.875, 1.003, 15.572], [8.584, 4.271, 14.171], [2.395, 2.333, 12.859], [10.252, 0.918, 18.044], [4.584, 8.596, 11.692], [1.062, 2.569, 11.128], [2.574, 1.859, 16.587], [7.482, 7.164, 16.989], [3.779, 8.176, 13.927], [9.923, 7.924, 18.01], [1.702, 4.508, 13.972], [2.599, 3.937, 15.941]]}, "run_times": ["melt and quench of 2 cells with the learned potential PET-MAD, 64 runs (164 atoms): 2,066 to 4,894 s each on 4 vCPUs (AMD EPYC, Intel Xeon).", "r²SCAN relaxation in VASP, 127 runs (164 atoms): 2,316 to 6,812 s each on 16 vCPUs (AMD EPYC, Intel Xeon).", "HSE06 single point in VASP, 4 runs (164 atoms): 1,960 to 2,099 s each on 16 vCPUs (AMD EPYC)."]}